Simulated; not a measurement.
{"material": "MoIr on GaAs(001)", "family": "metallic compounds on III–V and II–VI semiconductors", "design": {"semiconductor": "GaAs", "face": "(001)", "contact": "MoIr"}, "name": "MoIr on GaAs(001)", "semiconductor": "GaAs", "semiconductor_face": "(001)", "contact": "MoIr", "contact_structure": "relaxed from COD 1523679", "contact_space_group": "Pmma", "spin": "none, so any magnetic order is left out", "terminating_element": null, "segregated_element": null, "method": "Periodic cells of alternating semiconductor and contact, each with two interfaces and its own orientation of the contact, which takes the strain. The learned potential PET-MAD chose each cell's endings and arrangement. Our DFT code then relaxed all but the semiconductor's middle in r²SCAN (PAW, 480 eV). A barrier joins r²SCAN's Fermi level to the bulk's HSE06 band edges through the electrostatic potential in that middle, with spin–orbit coupling in the valence edge. It and the interface energy are means of the cell's two interfaces. The interface energy is against the bulk semiconductor and the strained contact, whose strain energy is the learned potential's, at the chemical potentials given, which are in the middle of any range that is left free, and against the pure element for any added atoms. That with no reservoir has each cell at the potentials that favour it least, of those that the two crystals allow. A relaxation has settled once its forces are under 0.12 eV/Å and the next step promises under 0.03 eV, or once they are under 0.35 eV/Å and two steps have gained under 0.03 eV.", "check_against_measurements": {"summary": "This method failed its comparison with measurements on such contacts. Against 47 published barriers of cleanly laid contacts on III–V crystals, nearly all pure metals and two on an antimony-covered face, it was 0.30 eV off (root mean square), and 0.19 eV too low on average. The difference between two contacts on one crystal was 0.22 eV off, which is worse than the 0.17 eV of predicting none, though the difference between two semiconductors under one metal did beat that. These compounds, the ordered alloys and interface energies are unchecked. So these values are this method's, and aren't known to be a real contact's.", "properties": {}}, "notes": ["arsenic's chemical potential is against its layers as r²SCAN relaxed them, which lie much further apart than in grey arsenic", "every interface is clean and at 0 K; the search lets the outer 3 to 4 Å of each crystal mix, which for a reactive metal can take up most or all of the contact, as that may be only 11 Å thick", "the search is short and can miss the lowest arrangement, and the barriers have no image lowering or band bending", "the k-mesh is shifted to leave out the zone's centre, so states at a band's very edge aren't sampled; a negative barrier means that the Fermi level lies in the band, and its size is rough", "VASP supplied the band edges' small steps from the k-mesh to the true extrema, and the spin–orbit shift"], "caution": "Some of these results are doubtful; see the notes after them.", "electron_barrier_eV": 0.74, "hole_barrier_eV": 0.48, "hse06_band_gap_eV": 1.23, "interface_energy_J_per_m2": 1.49, "interface_energy_with_no_reservoir_J_per_m2": 1.75, "values_are": "means over the cells", "cells_without_a_result": 0, "barrier_standard_error_eV": 0.07, "barrier_standard_error_is": "from the 0.14 eV by which such a contact's cells usually scatter", "chemical_potentials_against_the_elements_eV": {"Ga": -0.45, "As": -0.45, "Mo": -0.34, "Ir": -0.34}, "cells": [{"contact_face": "(100)", "contact_strains_percent": [2.2, -1.4], "area_angstrom2": 80.4, "formula": "As45Ga41Ir36Mo36", "electron_barrier_eV": 0.77, "hole_barrier_eV": 0.46, "interface_energy_J_per_m2": 1.52, "rough_electron_barriers_at_the_semiconductors_upper_and_lower_faces_from_the_field_in_its_middle_eV": [0.71, 0.82], "k_mesh": [6, 2, 1], "largest_force_eV_per_angstrom": 0.082, "relaxation_settled": true, "thickest_mixed_layer_angstrom": 0.0, "contact_atoms": 72, "contact_atoms_over_3.6_angstrom_from_the_semiconductors": 49, "structure_from_the_learned_potential": {"lattice_angstrom": [[4.01, 4.01, 0.0], [-12.029, 8.019, 0.0], [-3.032, 3.565, 37.392]], "species": ["Ir", "Mo", "Ir", "Ir", "Mo", "Ir", "Ir", "Mo", "Ir", "Mo", "Mo", "Mo", "Mo", "Mo", "Mo", "Ir", "Ir", "Ir", "Ir", "Ir", "Mo", "Mo", "Mo", "Ir", "As", "As", "As", "As", "As", "Ga", "Ga", "Ga", "Ga", "Ga", "Ga", "As", "As", "As", "As", "As", "Ga", "Ga", "Ga", "Ga", "Ga", "As", "As", "As", "As", "As", "Ga", "Ga", "Ga", "Ga", "Ga", "As", "As", "As", "As", "As", "Ga", "Ga", "Ga", "Ga", "Ga", "As", "As", "As", "As", "As", "Ga", "Ga", "Ga", "Ga", "Ga", "As", "As", "As", "As", "As", "Ga", "Ga", "Ga", "Ga", "Ga", "As", "As", "As", "As", "As", "Ga", "Ga", "Ga", "Ga", "Ga", "As", "As", "As", "As", "As", "Ga", "Ga", "Ga", "Ga", "As", "Ga", "As", "As", "As", "As", "Ir", "Mo", "Mo", "Ir", "Ir", "Mo", "Ir", "Ir", "Ir", "Mo", "Mo", "Mo", "Ir", "Mo", "Ir", "Ir", "Ir", "Mo", "Mo", "Mo", "Mo", "Ir", "Mo", "Ir", "Mo", "Mo", "Mo", "Mo", "Mo", "Mo", "Ir", "Ir", "Ir", "Ir", "Ir", "Ir", "Mo", "Mo", "Mo", "Mo", "Mo", "Mo", "Ir", "Ir", "Ir", "Ir", "Ir", "Ir"], "cartesian_positions_angstrom": [[-6.204, 5.328, -15.318], [-6.858, 8.026, -15.274], [-0.839, 4.022, -15.27], [-3.514, 4.659, -15.273], [-2.847, 1.991, -15.255], [-8.875, 6.0, -15.268], [-7.529, 10.702, -15.241], [-0.165, 1.323, -15.221], [1.842, 3.307, -15.225], [-9.552, 8.665, -15.219], [-4.204, 7.342, -15.232], [-1.521, 6.672, -15.221], [0.683, 4.473, -13.165], [-7.294, 6.456, -13.188], [-4.682, 5.722, -13.191], [-1.313, 2.488, -13.12], [-8.016, 9.06, -13.092], [-2.661, 7.796, -13.089], [-3.993, 3.109, -13.049], [-5.354, 8.389, -13.033], [-10.004, 7.05, -13.048], [-1.97, 5.141, -13.041], [3.363, 3.801, -12.994], [1.346, 1.806, -12.898], [-8.532, 5.81, -11.155], [-3.343, 6.413, -11.167], [-0.37, 1.553, -11.09], [-7.66, 10.429, -11.065], [-0.253, 5.623, -11.056], [-9.522, 8.588, -10.985], [-2.374, 3.461, -10.974], [-5.923, 6.893, -10.907], [1.783, 3.462, -10.795], [-1.878, 6.187, -9.197], [-6.033, 10.03, -9.208], [1.92, 4.379, -8.562], [-5.948, 4.439, -8.515], [-2.1, 3.902, -8.508], [-9.964, 8.291, -8.496], [-5.997, 7.757, -8.498], [3.897, 4.023, -7.189], [0.013, 3.913, -7.158], [-3.89, 7.985, -7.113], [-7.998, 7.981, -7.056], [-4.088, 4.0, -7.02], [-0.006, 1.965, -5.68], [-8.044, 5.975, -5.667], [-7.991, 10.037, -5.714], [-0.021, 5.951, -5.684], [-3.983, 6.019, -5.642], [-6.015, 10.024, -4.253], [-2.005, 6.015, -4.253], [-6.015, 6.015, -4.253], [2.005, 2.005, -4.253], [-2.005, 2.005, -4.253], [-10.024, 8.019, -2.835], [-6.015, 4.01, -2.835], [-6.015, 8.019, -2.835], [2.005, 4.01, -2.835], [-2.005, 4.01, -2.835], [-4.01, 8.019, -1.418], [0.0, 4.01, -1.418], [-4.01, 4.01, -1.418], [-8.019, 8.019, -1.418], [0.0, 0.0, -1.418], [-8.019, 6.015, 0.0], [0.0, 6.015, 0.0], [-4.01, 6.015, 0.0], [-8.019, 10.024, 0.0], [0.0, 2.005, 0.0], [-2.005, 6.015, 1.418], [2.005, 2.005, 1.418], [-2.005, 2.005, 1.418], [-6.015, 6.015, 1.418], [-6.015, 10.024, 1.418], [-2.005, 8.019, 2.835], [2.005, 4.01, 2.835], [-2.005, 4.01, 2.835], [-6.015, 8.019, 2.835], [-10.024, 8.019, 2.835], [0.0, 4.01, 4.253], [-8.019, 8.019, 4.253], [0.0, 0.0, 4.253], [-4.01, 4.01, 4.253], [-4.01, 8.019, 4.253], [0.068, 5.999, 5.647], [-8.095, 10.038, 5.735], [0.007, 1.989, 5.725], [-4.005, 6.007, 5.606], [-8.074, 6.042, 5.673], [-1.972, 5.995, 6.941], [-6.014, 5.98, 6.974], [-6.085, 10.121, 7.128], [-1.988, 1.857, 7.171], [1.945, 2.114, 7.282], [-5.86, 8.006, 8.311], [-2.026, 4.033, 8.368], [-1.974, 7.963, 8.36], [-10.047, 8.056, 8.752], [2.176, 4.022, 8.82], [-7.799, 7.807, 9.649], [-0.052, 4.18, 9.764], [-3.996, 4.065, 9.751], [-3.938, 7.918, 9.785], [-7.582, 5.854, 11.142], [-10.738, 8.226, 11.2], [-0.17, 6.164, 11.287], [-4.254, 5.99, 11.301], [-0.836, 2.433, 11.34], [-7.619, 9.471, 11.464], [-2.531, 2.163, 13.121], [-0.505, 4.235, 13.202], [-5.929, 5.522, 13.222], [-9.224, 8.852, 13.214], [0.149, 1.451, 13.258], [-3.187, 4.836, 13.334], [-6.534, 8.223, 13.32], [-3.86, 7.566, 13.33], [-1.223, 6.889, 13.327], [-8.57, 6.165, 13.39], [2.135, 3.46, 13.38], [-7.201, 10.889, 13.428], [0.997, 4.652, 15.398], [-0.992, 2.649, 15.414], [-4.356, 5.942, 15.435], [-7.018, 6.614, 15.454], [-1.683, 5.281, 15.443], [1.664, 1.959, 15.455], [-7.692, 9.292, 15.485], [-3.692, 3.28, 15.457], [-5.008, 8.633, 15.478], [3.65, 3.979, 15.486], [-2.333, 7.987, 15.473], [-9.688, 7.336, 15.521], [-7.227, 10.894, 17.696], [-8.551, 6.216, 17.714], [2.122, 3.559, 17.705], [-0.536, 4.214, 17.69], [-3.211, 4.88, 17.689], [-5.879, 5.548, 17.724], [-9.215, 8.924, 17.715], [-6.545, 8.233, 17.709], [0.135, 1.574, 17.688], [-2.53, 2.225, 17.677], [-1.193, 6.897, 17.688], [-3.869, 7.561, 17.7], [1.656, 1.973, 19.887], [-7.683, 9.315, 19.897], [-1.014, 2.635, 19.905], [-3.675, 3.301, 19.904], [-2.331, 7.963, 19.905], [-5.006, 8.647, 19.883], [-9.714, 7.277, 19.898], [-7.037, 6.617, 19.912], [3.657, 3.954, 19.892], [0.972, 4.631, 19.914], [-1.688, 5.288, 19.914], [-4.353, 5.947, 19.919]]}, "structure_relaxed_in_r2scan": {"lattice_angstrom": [[4.01, 4.01, 0.0], [-12.029, 8.019, 0.0], [-3.019, 3.553, 37.364]], "species": ["Ir", "Mo", "Ir", "Ir", "Mo", "Ir", "Ir", "Mo", "Ir", "Mo", "Mo", "Mo", "Mo", "Mo", "Mo", "Ir", "Ir", "Ir", "Ir", "Ir", "Mo", "Mo", "Mo", "Ir", "As", "As", "As", "As", "As", "Ga", "Ga", "Ga", "Ga", "Ga", "Ga", "As", "As", "As", "As", "As", "Ga", "Ga", "Ga", "Ga", "Ga", "As", "As", "As", "As", "As", "Ga", "Ga", "Ga", "Ga", "Ga", "As", "As", "As", "As", "As", "Ga", "Ga", "Ga", "Ga", "Ga", "As", "As", "As", "As", "As", "Ga", "Ga", "Ga", "Ga", "Ga", "As", "As", "As", "As", "As", "Ga", "Ga", "Ga", "Ga", "Ga", "As", "As", "As", "As", "As", "Ga", "Ga", "Ga", "Ga", "Ga", "As", "As", "As", "As", "As", "Ga", "Ga", "Ga", "Ga", "As", "Ga", "As", "As", "As", "As", "Ir", "Mo", "Mo", "Ir", "Ir", "Mo", "Ir", "Ir", "Ir", "Mo", "Mo", "Mo", "Ir", "Mo", "Ir", "Ir", "Ir", "Mo", "Mo", "Mo", "Mo", "Ir", "Mo", "Ir", "Mo", "Mo", "Mo", "Mo", "Mo", "Mo", "Ir", "Ir", "Ir", "Ir", "Ir", "Ir", "Mo", "Mo", "Mo", "Mo", "Mo", "Mo", "Ir", "Ir", "Ir", "Ir", "Ir", "Ir"], "cartesian_positions_angstrom": [[-6.213, 5.367, -15.3], [-6.878, 8.028, -15.269], [-0.852, 4.047, -15.267], [-3.516, 4.714, -15.266], [-2.872, 1.996, -15.258], [-8.888, 6.034, -15.235], [-7.53, 10.739, -15.229], [-0.188, 1.335, -15.233], [1.846, 3.353, -15.225], [-9.555, 8.666, -15.232], [-4.208, 7.367, -15.221], [-1.543, 6.694, -15.197], [0.668, 4.458, -13.167], [-7.322, 6.454, -13.19], [-4.687, 5.728, -13.187], [-1.323, 2.483, -13.12], [-8.034, 9.085, -13.13], [-2.661, 7.818, -13.048], [-3.982, 3.102, -13.088], [-5.381, 8.402, -13.01], [-10.025, 7.11, -13.042], [-1.995, 5.132, -13.046], [3.359, 3.804, -12.975], [1.352, 1.815, -12.936], [-8.516, 5.807, -11.136], [-3.359, 6.4, -11.156], [-0.322, 1.591, -11.063], [-7.645, 10.43, -11.05], [-0.247, 5.644, -11.069], [-9.454, 8.614, -10.966], [-2.405, 3.476, -10.967], [-5.91, 6.947, -10.922], [1.708, 3.495, -10.814], [-1.878, 6.19, -9.189], [-6.013, 10.042, -9.182], [1.921, 4.387, -8.577], [-5.938, 4.419, -8.486], [-2.103, 3.908, -8.494], [-9.96, 8.308, -8.491], [-5.997, 7.773, -8.503], [3.9, 4.021, -7.188], [0.016, 3.918, -7.156], [-3.884, 7.972, -7.103], [-7.996, 7.983, -7.048], [-4.082, 3.987, -6.999], [-0.007, 1.963, -5.678], [-8.046, 5.971, -5.664], [-7.99, 10.038, -5.703], [-0.018, 5.94, -5.67], [-3.985, 6.01, -5.631], [-6.015, 10.024, -4.253], [-2.005, 6.015, -4.253], [-6.015, 6.015, -4.253], [2.005, 2.005, -4.253], [-2.005, 2.005, -4.253], [-10.024, 8.019, -2.835], [-6.015, 4.01, -2.835], [-6.015, 8.019, -2.835], [2.005, 4.01, -2.835], [-2.005, 4.01, -2.835], [-4.01, 8.019, -1.418], [0.0, 4.01, -1.418], [-4.01, 4.01, -1.418], [-8.019, 8.019, -1.418], [0.0, 0.0, -1.418], [-8.019, 6.015, 0.0], [0.0, 6.015, 0.0], [-4.01, 6.015, 0.0], [-8.019, 10.024, 0.0], [0.0, 2.005, 0.0], [-2.005, 6.015, 1.418], [2.005, 2.005, 1.418], [-2.005, 2.005, 1.418], [-6.015, 6.015, 1.418], [-6.015, 10.024, 1.418], [-2.005, 8.019, 2.835], [2.005, 4.01, 2.835], [-2.005, 4.01, 2.835], [-6.015, 8.019, 2.835], [-10.024, 8.019, 2.835], [0.0, 4.01, 4.253], [-8.019, 8.019, 4.253], [0.0, 0.0, 4.253], [-4.01, 4.01, 4.253], [-4.01, 8.019, 4.253], [0.069, 6.002, 5.64], [-8.082, 10.035, 5.726], [0.019, 1.99, 5.717], [-4.006, 6.008, 5.608], [-8.063, 6.043, 5.671], [-1.97, 5.991, 6.934], [-6.007, 5.994, 6.986], [-6.067, 10.126, 7.122], [-1.984, 1.85, 7.153], [1.965, 2.111, 7.262], [-5.836, 8.021, 8.327], [-1.997, 4.026, 8.35], [-1.964, 7.961, 8.357], [-10.038, 8.066, 8.738], [2.204, 4.021, 8.789], [-7.796, 7.819, 9.648], [-0.022, 4.154, 9.758], [-3.968, 4.06, 9.726], [-3.905, 7.921, 9.818], [-7.591, 5.883, 11.165], [-10.722, 8.275, 11.213], [-0.21, 6.157, 11.281], [-4.275, 5.964, 11.279], [-0.832, 2.375, 11.32], [-7.617, 9.493, 11.431], [-2.543, 2.167, 13.099], [-0.508, 4.261, 13.191], [-5.917, 5.531, 13.242], [-9.232, 8.864, 13.189], [0.122, 1.463, 13.315], [-3.21, 4.842, 13.317], [-6.549, 8.212, 13.29], [-3.876, 7.594, 13.318], [-1.221, 6.888, 13.363], [-8.589, 6.2, 13.409], [2.094, 3.479, 13.424], [-7.241, 10.916, 13.422], [0.972, 4.638, 15.41], [-1.013, 2.63, 15.44], [-4.372, 5.923, 15.421], [-7.04, 6.609, 15.46], [-1.7, 5.248, 15.44], [1.647, 1.966, 15.46], [-7.698, 9.271, 15.461], [-3.704, 3.289, 15.466], [-5.037, 8.647, 15.461], [3.624, 3.93, 15.521], [-2.361, 8.001, 15.469], [-9.722, 7.307, 15.521], [-7.23, 10.896, 17.74], [-8.562, 6.215, 17.73], [2.11, 3.557, 17.739], [-0.542, 4.217, 17.706], [-3.212, 4.882, 17.703], [-5.884, 5.537, 17.726], [-9.227, 8.921, 17.683], [-6.552, 8.233, 17.676], [0.12, 1.576, 17.662], [-2.543, 2.218, 17.649], [-1.204, 6.893, 17.645], [-3.879, 7.556, 17.664], [1.647, 1.976, 19.873], [-7.688, 9.314, 19.856], [-1.018, 2.644, 19.867], [-3.692, 3.308, 19.885], [-2.34, 7.967, 19.868], [-5.018, 8.656, 19.858], [-9.707, 7.288, 19.908], [-7.028, 6.63, 19.914], [3.66, 3.958, 19.911], [0.977, 4.64, 19.922], [-1.688, 5.299, 19.929], [-4.354, 5.952, 19.919]]}}, {"contact_face": "(100)", "contact_strains_percent": [2.8, -1.9], "area_angstrom2": 80.4, "formula": "As44Ga42Ir43Mo42", "electron_barrier_eV": 0.57, "hole_barrier_eV": 0.66, "interface_energy_J_per_m2": 1.53, "rough_electron_barriers_at_the_semiconductors_upper_and_lower_faces_from_the_field_in_its_middle_eV": [0.68, 0.46], "k_mesh": [6, 2, 1], "largest_force_eV_per_angstrom": 0.104, "relaxation_settled": true, "thickest_mixed_layer_angstrom": 0.2, "contact_atoms": 85, "contact_atoms_over_3.6_angstrom_from_the_semiconductors": 60, "structure_from_the_learned_potential": {"lattice_angstrom": [[4.01, 4.01, 0.0], [-12.029, 8.019, 0.0], [5.561, -1.971, 39.785]], "species": ["Ir", "Ir", "Ir", "Mo", "Ir", "Mo", "Ir", "Ir", "Mo", "Mo", "Mo", "Mo", "Ir", "Ir", "Ir", "Mo", "Ir", "Ir", "Ir", "Mo", "Mo", "Mo", "Mo", "Mo", "As", "As", "As", "As", "As", "Ga", "Ga", "Ga", "Ga", "Ga", "Ga", "As", "As", "As", "As", "As", "Ga", "Ga", "Ga", "Ga", "Ga", "As", "As", "As", "As", "As", "Ga", "Ga", "Ga", "Ga", "Ga", "As", "As", "As", "As", "As", "Ga", "Ga", "Ga", "Ga", "Ga", "As", "As", "As", "As", "As", "Ga", "Ga", "Ga", "Ga", "Ga", "As", "As", "As", "As", "As", "Ga", "Ga", "Ga", "Ga", "Ga", "As", "As", "As", "As", "As", "Ga", "Ga", "Ga", "Ga", "Ga", "As", "As", "As", "As", "As", "Ga", "Ga", "Ga", "Ga", "Ga", "Ga", "Ir", "As", "As", "As", "As", "Ir", "Mo", "Ir", "Ir", "Mo", "Ir", "Mo", "Ir", "Ir", "Mo", "Mo", "Mo", "Mo", "Mo", "Mo", "Mo", "Mo", "Ir", "Ir", "Ir", "Ir", "Mo", "Ir", "Ir", "Mo", "Mo", "Mo", "Mo", "Mo", "Mo", "Ir", "Ir", "Ir", "Ir", "Ir", "Ir", "Mo", "Mo", "Mo", "Mo", "Mo", "Mo", "Ir", "Ir", "Ir", "Ir", "Ir", "Ir", "Mo", "Mo", "Mo", "Mo", "Mo", "Mo", "Ir", "Ir", "Ir", "Ir", "Ir", "Ir"], "cartesian_positions_angstrom": [[-6.674, 4.942, -15.618], [-4.695, 6.938, -15.599], [-8.034, 10.266, -15.529], [-5.366, 9.635, -15.589], [-10.042, 8.26, -15.522], [-7.378, 7.62, -15.576], [0.636, 5.608, -15.509], [-1.344, 3.579, -15.508], [1.316, 2.95, -15.512], [-4.038, 4.28, -15.528], [-2.017, 6.283, -15.527], [-0.716, 0.921, -15.508], [-7.851, 6.042, -13.47], [-5.867, 8.123, -13.464], [0.808, 1.373, -13.406], [-3.2, 7.422, -13.483], [-2.514, 4.763, -13.391], [2.813, 3.441, -13.38], [-0.522, 6.827, -13.358], [-1.85, 2.046, -13.367], [-5.168, 5.479, -13.382], [-6.505, 10.732, -13.346], [-8.524, 8.719, -13.319], [0.15, 4.07, -13.263], [-3.474, 5.877, -11.418], [-8.679, 7.004, -11.406], [-8.288, 10.324, -11.352], [0.03, 2.365, -11.335], [0.136, 5.68, -11.292], [-6.112, 7.164, -11.23], [-5.949, 4.189, -11.219], [-1.915, 1.942, -9.903], [-6.329, 10.222, -9.836], [1.903, 2.097, -9.769], [-1.771, 5.728, -9.648], [-6.035, 8.022, -8.796], [-1.94, 7.966, -8.683], [2.033, 4.05, -8.383], [-10.106, 8.123, -8.398], [-1.966, 3.793, -8.336], [-4.024, 8.022, -7.302], [-7.976, 7.983, -7.185], [-4.044, 4.029, -7.093], [0.038, 4.01, -6.98], [3.997, 4.019, -6.949], [0.006, 2.014, -5.598], [-8.009, 5.978, -5.76], [-8.001, 9.965, -5.681], [-0.021, 6.044, -5.652], [-4.021, 6.064, -5.741], [-6.015, 10.024, -4.253], [-2.005, 6.015, -4.253], [-6.015, 6.015, -4.253], [2.005, 2.005, -4.253], [-2.005, 2.005, -4.253], [-10.024, 8.019, -2.835], [-6.015, 4.01, -2.835], [-6.015, 8.019, -2.835], [2.005, 4.01, -2.835], [-2.005, 4.01, -2.835], [-4.01, 8.019, -1.418], [0.0, 4.01, -1.418], [-4.01, 4.01, -1.418], [-8.019, 8.019, -1.418], [0.0, 0.0, -1.418], [-8.019, 6.015, 0.0], [0.0, 6.015, 0.0], [-4.01, 6.015, 0.0], [-8.019, 10.024, 0.0], [0.0, 2.005, 0.0], [-2.005, 6.015, 1.418], [2.005, 2.005, 1.418], [-2.005, 2.005, 1.418], [-6.015, 6.015, 1.418], [-6.015, 10.024, 1.418], [-2.005, 8.019, 2.835], [2.005, 4.01, 2.835], [-2.005, 4.01, 2.835], [-6.015, 8.019, 2.835], [-10.024, 8.019, 2.835], [0.0, 4.01, 4.253], [-8.019, 8.019, 4.253], [0.0, 0.0, 4.253], [-4.01, 4.01, 4.253], [-4.01, 8.019, 4.253], [-0.034, 6.011, 5.773], [-8.036, 10.047, 5.629], [-0.063, 2.025, 5.704], [-3.994, 5.997, 5.68], [-7.982, 5.993, 5.63], [-5.996, 9.986, 6.952], [1.98, 2.078, 7.019], [-5.996, 5.947, 7.074], [-2.032, 2.077, 7.246], [-2.084, 5.923, 7.237], [-9.831, 8.032, 8.249], [-6.042, 8.002, 8.381], [-5.937, 3.978, 8.535], [2.044, 3.999, 8.568], [-1.913, 4.015, 8.856], [-11.778, 8.006, 9.55], [-4.046, 8.065, 9.734], [-7.995, 8.04, 9.814], [-3.361, 3.4, 10.91], [-1.545, 5.344, 10.99], [1.644, 3.864, 10.992], [-1.79, 7.847, 11.052], [-7.829, 10.067, 11.132], [-8.643, 6.108, 11.156], [-0.046, 1.799, 11.187], [-4.867, 6.217, 11.227], [-0.277, 6.169, 13.01], [-6.264, 10.126, 13.117], [-2.276, 4.122, 13.128], [-9.022, 10.797, 13.137], [-8.269, 8.095, 13.153], [-7.534, 5.396, 13.164], [-1.622, 1.446, 13.171], [-5.666, 7.482, 13.198], [-10.989, 8.795, 13.174], [-2.97, 6.711, 13.239], [0.351, 3.415, 13.222], [-4.87, 4.784, 13.347], [3.52, 4.291, 15.286], [-7.162, 6.97, 15.313], [1.536, 2.301, 15.301], [-5.13, 8.993, 15.328], [-1.805, 5.634, 15.342], [-9.808, 7.633, 15.311], [-7.823, 9.641, 15.314], [0.834, 4.988, 15.321], [-1.149, 2.956, 15.344], [-3.779, 3.632, 15.395], [-2.464, 8.294, 15.392], [-4.475, 6.334, 15.424], [-1.616, 1.42, 17.567], [-4.957, 4.782, 17.603], [-8.302, 8.122, 17.576], [0.395, 3.438, 17.566], [-2.947, 6.78, 17.618], [-6.298, 10.128, 17.573], [-0.295, 6.129, 17.581], [-7.649, 5.473, 17.596], [-10.989, 8.799, 17.558], [-2.29, 4.129, 17.578], [-5.651, 7.484, 17.587], [-8.981, 10.807, 17.552], [-3.814, 3.64, 19.788], [-7.159, 6.981, 19.809], [1.542, 2.292, 19.775], [-1.81, 5.645, 19.795], [-5.151, 8.987, 19.807], [3.545, 4.297, 19.778], [0.876, 4.961, 19.773], [-2.472, 8.311, 19.804], [-9.82, 7.636, 19.79], [-1.128, 2.952, 19.773], [-4.481, 6.306, 19.804], [-7.814, 9.638, 19.791], [-1.609, 1.428, 21.969], [-4.966, 4.786, 22.004], [-8.309, 8.121, 22.016], [0.404, 3.434, 21.953], [-2.964, 6.786, 22.004], [-6.299, 10.126, 22.01], [-0.295, 6.132, 21.991], [-7.653, 5.462, 22.033], [-10.986, 8.805, 22.015], [-2.297, 4.127, 21.983], [-5.648, 7.471, 22.027], [-8.976, 10.804, 22.009]]}, "structure_relaxed_in_r2scan": {"lattice_angstrom": [[4.01, 4.01, 0.0], [-12.029, 8.019, 0.0], [5.562, -1.985, 39.755]], "species": ["Ir", "Ir", "Ir", "Mo", "Ir", "Mo", "Ir", "Ir", "Mo", "Mo", "Mo", "Mo", "Ir", "Ir", "Ir", "Mo", "Ir", "Ir", "Ir", "Mo", "Mo", "Mo", "Mo", "Mo", "As", "As", "As", "As", "As", "Ga", "Ga", "Ga", "Ga", "Ga", "Ga", "As", "As", "As", "As", "As", "Ga", "Ga", "Ga", "Ga", "Ga", "As", "As", "As", "As", "As", "Ga", "Ga", "Ga", "Ga", "Ga", "As", "As", "As", "As", "As", "Ga", "Ga", "Ga", "Ga", "Ga", "As", "As", "As", "As", "As", "Ga", "Ga", "Ga", "Ga", "Ga", "As", "As", "As", "As", "As", "Ga", "Ga", "Ga", "Ga", "Ga", "As", "As", "As", "As", "As", "Ga", "Ga", "Ga", "Ga", "Ga", "As", "As", "As", "As", "As", "Ga", "Ga", "Ga", "Ga", "Ga", "Ga", "Ir", "As", "As", "As", "As", "Ir", "Mo", "Ir", "Ir", "Mo", "Ir", "Mo", "Ir", "Ir", "Mo", "Mo", "Mo", "Mo", "Mo", "Mo", "Mo", "Mo", "Ir", "Ir", "Ir", "Ir", "Mo", "Ir", "Ir", "Mo", "Mo", "Mo", "Mo", "Mo", "Mo", "Ir", "Ir", "Ir", "Ir", "Ir", "Ir", "Mo", "Mo", "Mo", "Mo", "Mo", "Mo", "Ir", "Ir", "Ir", "Ir", "Ir", "Ir", "Mo", "Mo", "Mo", "Mo", "Mo", "Mo", "Ir", "Ir", "Ir", "Ir", "Ir", "Ir"], "cartesian_positions_angstrom": [[-6.656, 4.921, -15.602], [-4.658, 6.933, -15.58], [-8.009, 10.268, -15.504], [-5.34, 9.649, -15.584], [-10.019, 8.271, -15.498], [-7.355, 7.624, -15.556], [0.667, 5.589, -15.479], [-1.329, 3.588, -15.497], [1.338, 2.954, -15.499], [-4.001, 4.282, -15.515], [-2.001, 6.278, -15.498], [-0.695, 0.938, -15.517], [-7.811, 6.039, -13.429], [-5.838, 8.156, -13.459], [0.817, 1.402, -13.404], [-3.2, 7.429, -13.447], [-2.498, 4.759, -13.366], [2.85, 3.459, -13.359], [-0.5, 6.826, -13.328], [-1.836, 2.093, -13.344], [-5.176, 5.494, -13.421], [-6.479, 10.778, -13.304], [-8.543, 8.725, -13.307], [0.127, 4.083, -13.235], [-3.516, 5.842, -11.402], [-8.687, 7.021, -11.377], [-8.306, 10.349, -11.325], [0.04, 2.37, -11.312], [0.047, 5.679, -11.22], [-6.164, 7.184, -11.256], [-5.794, 4.127, -11.261], [-1.939, 1.928, -9.929], [-6.341, 10.191, -9.818], [1.89, 2.079, -9.743], [-1.826, 5.734, -9.595], [-6.047, 7.986, -8.786], [-1.938, 7.995, -8.706], [2.025, 4.05, -8.372], [-10.117, 8.102, -8.37], [-1.989, 3.773, -8.326], [-4.026, 8.027, -7.302], [-7.974, 7.984, -7.17], [-4.065, 4.021, -7.088], [0.022, 4.013, -6.983], [3.986, 4.017, -6.936], [0.005, 2.019, -5.592], [-8.009, 5.975, -5.742], [-8.009, 9.966, -5.664], [-0.024, 6.043, -5.642], [-4.016, 6.067, -5.733], [-6.015, 10.024, -4.253], [-2.005, 6.015, -4.253], [-6.015, 6.015, -4.253], [2.005, 2.005, -4.253], [-2.005, 2.005, -4.253], [-10.024, 8.019, -2.835], [-6.015, 4.01, -2.835], [-6.015, 8.019, -2.835], [2.005, 4.01, -2.835], [-2.005, 4.01, -2.835], [-4.01, 8.019, -1.418], [0.0, 4.01, -1.418], [-4.01, 4.01, -1.418], [-8.019, 8.019, -1.418], [0.0, 0.0, -1.418], [-8.019, 6.015, 0.0], [0.0, 6.015, 0.0], [-4.01, 6.015, 0.0], [-8.019, 10.024, 0.0], [0.0, 2.005, 0.0], [-2.005, 6.015, 1.418], [2.005, 2.005, 1.418], [-2.005, 2.005, 1.418], [-6.015, 6.015, 1.418], [-6.015, 10.024, 1.418], [-2.005, 8.019, 2.835], [2.005, 4.01, 2.835], [-2.005, 4.01, 2.835], [-6.015, 8.019, 2.835], [-10.024, 8.019, 2.835], [0.0, 4.01, 4.253], [-8.019, 8.019, 4.253], [0.0, 0.0, 4.253], [-4.01, 4.01, 4.253], [-4.01, 8.019, 4.253], [-0.027, 6.005, 5.754], [-8.046, 10.051, 5.628], [-0.061, 2.021, 5.695], [-4.003, 6.004, 5.657], [-7.992, 5.998, 5.624], [-6.009, 10.005, 6.956], [1.978, 2.089, 7.034], [-6.003, 5.936, 7.061], [-2.021, 2.076, 7.243], [-2.088, 5.914, 7.204], [-9.821, 8.045, 8.266], [-6.05, 8.005, 8.358], [-5.913, 3.966, 8.494], [2.024, 4.01, 8.596], [-1.948, 4.031, 8.827], [-11.785, 8.023, 9.548], [-4.046, 8.059, 9.706], [-7.978, 8.028, 9.858], [-3.373, 3.447, 10.914], [-1.526, 5.328, 10.976], [1.64, 3.967, 11.052], [-1.819, 7.854, 11.008], [-7.828, 10.106, 11.106], [-8.662, 6.054, 11.143], [-0.034, 1.831, 11.19], [-5.032, 6.266, 11.238], [-0.253, 6.138, 12.963], [-6.264, 10.115, 13.121], [-2.265, 4.118, 13.12], [-9.016, 10.788, 13.132], [-8.292, 8.082, 13.146], [-7.542, 5.397, 13.168], [-1.606, 1.447, 13.202], [-5.681, 7.491, 13.215], [-10.972, 8.784, 13.161], [-2.946, 6.735, 13.218], [0.36, 3.407, 13.255], [-4.878, 4.744, 13.321], [3.55, 4.275, 15.292], [-7.152, 6.949, 15.338], [1.542, 2.266, 15.307], [-5.106, 8.984, 15.344], [-1.796, 5.613, 15.322], [-9.802, 7.621, 15.314], [-7.793, 9.612, 15.303], [0.862, 4.964, 15.329], [-1.128, 2.931, 15.353], [-3.764, 3.622, 15.366], [-2.442, 8.278, 15.381], [-4.444, 6.299, 15.388], [-1.607, 1.423, 17.576], [-4.954, 4.782, 17.612], [-8.303, 8.118, 17.552], [0.405, 3.44, 17.576], [-2.954, 6.788, 17.623], [-6.308, 10.119, 17.575], [-0.284, 6.126, 17.553], [-7.63, 5.466, 17.581], [-10.978, 8.794, 17.55], [-2.291, 4.132, 17.545], [-5.636, 7.476, 17.567], [-8.977, 10.799, 17.534], [-3.794, 3.627, 19.767], [-7.136, 6.969, 19.801], [1.558, 2.274, 19.774], [-1.792, 5.631, 19.768], [-5.132, 8.969, 19.802], [3.566, 4.277, 19.77], [0.882, 4.957, 19.769], [-2.458, 8.304, 19.804], [-9.805, 7.621, 19.787], [-1.123, 2.946, 19.756], [-4.463, 6.299, 19.796], [-7.802, 9.623, 19.782], [-1.602, 1.44, 21.953], [-4.962, 4.791, 22.025], [-8.31, 8.13, 22.024], [0.399, 3.446, 21.943], [-2.959, 6.799, 22.013], [-6.298, 10.143, 21.994], [-0.289, 6.133, 22.003], [-7.649, 5.46, 22.032], [-10.977, 8.805, 22.018], [-2.285, 4.121, 21.976], [-5.644, 7.463, 22.025], [-8.97, 10.802, 22.009]]}}, {"contact_face": "(001)", "contact_strains_percent": [2.8, -4.0], "area_angstrom2": 48.2, "formula": "As26Ga25Ir26Mo24", "electron_barrier_eV": 0.8, "hole_barrier_eV": 0.42, "interface_energy_J_per_m2": 1.47, "rough_electron_barriers_at_the_semiconductors_upper_and_lower_faces_from_the_field_in_its_middle_eV": [0.69, 0.91], "k_mesh": [6, 4, 1], "largest_force_eV_per_angstrom": 0.113, "relaxation_settled": true, "thickest_mixed_layer_angstrom": 0.3, "contact_atoms": 50, "contact_atoms_over_3.6_angstrom_from_the_semiconductors": 32, "structure_from_the_learned_potential": {"lattice_angstrom": [[4.01, 4.01, 0.0], [-8.019, 4.01, 0.0], [-5.141, 0.838, 38.842]], "species": ["Ir", "Ir", "Ir", "Ir", "Mo", "Mo", "Mo", "Mo", "Mo", "Mo", "Mo", "Mo", "Ir", "Ir", "Ir", "Ir", "As", "As", "Ga", "Ga", "Ga", "As", "As", "As", "Ga", "Ga", "Ga", "As", "As", "As", "Ga", "Ga", "Ga", "As", "As", "As", "Ga", "Ga", "Ga", "As", "As", "As", "Ga", "Ga", "Ga", "As", "As", "As", "Ga", "Ga", "Ga", "As", "As", "As", "Ga", "Ga", "Ga", "As", "As", "As", "Ga", "Ga", "Ga", "As", "As", "Ir", "Ir", "Ga", "As", "Ir", "Ir", "Ir", "Ir", "Mo", "Mo", "Mo", "Mo", "Mo", "Mo", "Mo", "Mo", "Ir", "Ir", "Ir", "Ir", "Ir", "Ir", "Ir", "Ir", "Mo", "Mo", "Mo", "Mo", "Mo", "Mo", "Mo", "Mo", "Ir", "Ir", "Ir", "Ir"], "cartesian_positions_angstrom": [[-6.761, 4.707, -15.442], [-1.744, 3.711, -15.432], [-4.749, 6.721, -15.414], [0.262, 5.715, -15.394], [-4.246, 4.214, -14.664], [0.75, 3.2, -14.647], [-2.244, 6.22, -14.638], [-1.239, 1.213, -14.624], [-5.76, 5.703, -13.082], [-3.743, 7.738, -13.051], [-0.753, 4.652, -13.046], [-2.706, 2.748, -13.035], [-3.25, 5.236, -12.294], [-5.259, 3.21, -12.265], [1.763, 4.211, -12.249], [-0.234, 2.189, -12.169], [0.23, 5.734, -10.862], [-4.773, 6.66, -10.8], [-6.652, 4.918, -10.627], [-2.175, 5.759, -10.013], [-1.454, 2.009, -9.96], [-6.131, 3.797, -8.534], [2.069, 4.007, -8.53], [-1.954, 3.905, -8.469], [-4.031, 3.997, -7.167], [0.076, 4.069, -7.1], [3.955, 3.999, -7.045], [-4.018, 5.982, -5.675], [0.02, 2.027, -5.674], [-4.022, 2.037, -5.664], [-2.005, 2.005, -4.253], [-2.005, 6.015, -4.253], [-6.015, 6.015, -4.253], [-2.005, 4.01, -2.835], [-6.015, 4.01, -2.835], [2.005, 4.01, -2.835], [0.0, 0.0, -1.418], [0.0, 4.01, -1.418], [-4.01, 4.01, -1.418], [0.0, 2.005, 0.0], [0.0, 6.015, 0.0], [-4.01, 6.015, 0.0], [-2.005, 6.015, 1.418], [2.005, 2.005, 1.418], [-2.005, 2.005, 1.418], [-6.015, 4.01, 2.835], [2.005, 4.01, 2.835], [-2.005, 4.01, 2.835], [0.0, 4.01, 4.253], [-4.01, 4.01, 4.253], [0.0, 0.0, 4.253], [-0.018, 6.036, 5.664], [-4.001, 6.003, 5.684], [0.014, 1.992, 5.683], [-2.023, 2.048, 7.057], [-2.0, 6.058, 7.116], [-5.992, 5.917, 7.113], [1.91, 3.987, 8.409], [-1.96, 4.052, 8.504], [-6.113, 3.971, 8.665], [-3.97, 4.1, 9.94], [0.008, 3.667, 10.008], [-0.338, 0.45, 10.022], [-2.704, 2.388, 11.516], [-5.915, 5.763, 11.553], [-0.325, 2.044, 11.873], [1.667, 4.07, 12.004], [-3.283, 5.175, 12.108], [-5.541, 2.891, 12.213], [-1.902, 3.565, 13.643], [0.094, 5.588, 13.66], [-6.853, 4.517, 13.668], [-4.85, 6.536, 13.697], [0.617, 3.068, 14.386], [-1.335, 1.043, 14.4], [-4.378, 4.039, 14.53], [-2.382, 6.032, 14.574], [-2.859, 2.521, 16.057], [-5.9, 5.568, 16.06], [-0.846, 4.526, 16.088], [-3.889, 7.581, 16.099], [-5.378, 3.047, 16.865], [-0.366, 2.049, 16.851], [-3.388, 5.036, 16.875], [1.642, 4.048, 16.853], [0.135, 5.553, 18.556], [-6.881, 4.551, 18.56], [-1.872, 3.545, 18.556], [-4.879, 6.553, 18.557], [-4.375, 4.048, 19.332], [0.639, 3.047, 19.315], [-2.371, 6.052, 19.326], [-1.367, 1.041, 19.316], [-2.872, 2.542, 20.955], [-5.879, 5.551, 20.957], [-0.866, 4.547, 20.95], [-3.876, 7.554, 20.953], [-5.382, 3.047, 21.717], [-0.368, 2.044, 21.717], [-3.373, 5.054, 21.728], [1.64, 4.044, 21.714]]}, "structure_relaxed_in_r2scan": {"lattice_angstrom": [[4.01, 4.01, 0.0], [-8.019, 4.01, 0.0], [-5.128, 0.806, 38.803]], "species": ["Ir", "Ir", "Ir", "Ir", "Mo", "Mo", "Mo", "Mo", "Mo", "Mo", "Mo", "Mo", "Ir", "Ir", "Ir", "Ir", "As", "As", "Ga", "Ga", "Ga", "As", "As", "As", "Ga", "Ga", "Ga", "As", "As", "As", "Ga", "Ga", "Ga", "As", "As", "As", "Ga", "Ga", "Ga", "As", "As", "As", "Ga", "Ga", "Ga", "As", "As", "As", "Ga", "Ga", "Ga", "As", "As", "As", "Ga", "Ga", "Ga", "As", "As", "As", "Ga", "Ga", "Ga", "As", "As", "Ir", "Ir", "Ga", "As", "Ir", "Ir", "Ir", "Ir", "Mo", "Mo", "Mo", "Mo", "Mo", "Mo", "Mo", "Mo", "Ir", "Ir", "Ir", "Ir", "Ir", "Ir", "Ir", "Ir", "Mo", "Mo", "Mo", "Mo", "Mo", "Mo", "Mo", "Mo", "Ir", "Ir", "Ir", "Ir"], "cartesian_positions_angstrom": [[-6.79, 4.738, -15.397], [-1.764, 3.742, -15.408], [-4.758, 6.752, -15.384], [0.234, 5.746, -15.389], [-4.274, 4.237, -14.682], [0.75, 3.244, -14.669], [-2.264, 6.236, -14.595], [-1.28, 1.246, -14.617], [-5.781, 5.72, -13.055], [-3.769, 7.759, -13.039], [-0.79, 4.642, -13.036], [-2.73, 2.8, -13.017], [-3.272, 5.253, -12.25], [-5.272, 3.228, -12.25], [1.733, 4.24, -12.275], [-0.261, 2.221, -12.191], [0.226, 5.74, -10.848], [-4.789, 6.721, -10.767], [-6.69, 4.998, -10.588], [-2.157, 5.808, -10.0], [-1.426, 2.029, -9.96], [-6.107, 3.826, -8.527], [2.098, 4.035, -8.517], [-1.952, 3.918, -8.476], [-4.019, 3.981, -7.154], [0.069, 4.042, -7.096], [3.987, 3.973, -7.03], [-4.013, 5.965, -5.666], [0.017, 2.015, -5.672], [-4.014, 2.021, -5.667], [-2.005, 2.005, -4.253], [-2.005, 6.015, -4.253], [-6.015, 6.015, -4.253], [-2.005, 4.01, -2.835], [-6.015, 4.01, -2.835], [2.005, 4.01, -2.835], [0.0, 0.0, -1.418], [0.0, 4.01, -1.418], [-4.01, 4.01, -1.418], [0.0, 2.005, 0.0], [0.0, 6.015, 0.0], [-4.01, 6.015, 0.0], [-2.005, 6.015, 1.418], [2.005, 2.005, 1.418], [-2.005, 2.005, 1.418], [-6.015, 4.01, 2.835], [2.005, 4.01, 2.835], [-2.005, 4.01, 2.835], [0.0, 4.01, 4.253], [-4.01, 4.01, 4.253], [0.0, 0.0, 4.253], [-0.004, 6.036, 5.664], [-3.996, 6.009, 5.68], [0.017, 1.991, 5.684], [-2.013, 2.03, 7.073], [-1.988, 6.078, 7.102], [-5.989, 5.931, 7.113], [1.938, 3.984, 8.45], [-1.918, 4.064, 8.473], [-6.065, 3.985, 8.658], [-3.903, 4.112, 9.916], [-0.01, 3.668, 10.015], [-0.24, 0.456, 9.998], [-2.718, 2.365, 11.475], [-5.93, 5.78, 11.561], [-0.341, 2.032, 11.878], [1.658, 4.07, 11.993], [-3.27, 5.186, 12.068], [-5.54, 2.921, 12.188], [-1.905, 3.555, 13.636], [0.071, 5.56, 13.648], [-6.891, 4.513, 13.683], [-4.861, 6.541, 13.685], [0.603, 3.044, 14.368], [-1.376, 1.038, 14.386], [-4.4, 4.029, 14.487], [-2.409, 6.02, 14.548], [-2.877, 2.527, 16.023], [-5.911, 5.55, 16.028], [-0.871, 4.527, 16.077], [-3.884, 7.578, 16.1], [-5.384, 3.046, 16.834], [-0.378, 2.046, 16.802], [-3.403, 5.03, 16.84], [1.63, 4.04, 16.802], [0.131, 5.545, 18.53], [-6.895, 4.549, 18.535], [-1.885, 3.541, 18.536], [-4.893, 6.549, 18.54], [-4.391, 4.035, 19.313], [0.622, 3.038, 19.287], [-2.378, 6.049, 19.296], [-1.379, 1.04, 19.287], [-2.885, 2.543, 20.934], [-5.89, 5.556, 20.932], [-0.88, 4.544, 20.922], [-3.891, 7.551, 20.922], [-5.395, 3.04, 21.689], [-0.378, 2.041, 21.691], [-3.377, 5.046, 21.699], [1.621, 4.048, 21.692]]}}, {"contact_face": "(001)", "contact_strains_percent": [3.9, -5.1], "area_angstrom2": 96.5, "formula": "As55Ga48Ir42Mo32", "electron_barrier_eV": 0.83, "hole_barrier_eV": 0.39, "interface_energy_J_per_m2": 1.43, "k_mesh": [4, 4, 1], "largest_force_eV_per_angstrom": 0.018, "relaxation_settled": true, "thickest_mixed_layer_angstrom": 0.4, "contact_atoms": 74, "contact_atoms_over_3.6_angstrom_from_the_semiconductors": 34, "structure_from_the_learned_potential": {"lattice_angstrom": [[4.01, 8.019, 0.0], [-8.019, 8.019, 0.0], [3.611, 1.647, 35.57]], "species": ["Mo", "Mo", "Mo", "Mo", "Mo", "Mo", "Mo", "Mo", "Ir", "Ir", "Ir", "Ir", "Ir", "Ir", "Ir", "Ir", "As", "Ir", "Ir", "Ir", "Ir", "Ir", "Ir", "As", "As", "As", "As", "As", "Ga", "Ga", "Ga", "Ga", "Ga", "Ga", "As", "As", "As", "As", "As", "As", "Ga", "Ga", "Ga", "Ga", "Ga", "Ga", "As", "As", "As", "As", "As", "As", "Ga", "Ga", "Ga", "Ga", "Ga", "Ga", "As", "As", "As", "As", "As", "As", "Ga", "Ga", "Ga", "Ga", "Ga", "Ga", "As", "As", "As", "As", "As", "As", "Ga", "Ga", "Ga", "Ga", "Ga", "Ga", "As", "As", "As", "As", "As", "As", "Ga", "Ga", "Ga", "Ga", "Ga", "Ga", "As", "As", "As", "As", "As", "As", "Ga", "Ga", "Ga", "Ga", "Ga", "Ga", "As", "As", "As", "As", "As", "As", "Ga", "Ga", "Ga", "Ga", "Ga", "Ga", "As", "As", "As", "As", "Ir", "As", "Ir", "Ir", "Ir", "As", "As", "Ir", "Ir", "Ir", "Ir", "Ir", "Ir", "Ir", "Ir", "Mo", "Mo", "Mo", "Mo", "Mo", "Mo", "Mo", "Mo", "Mo", "Mo", "Mo", "Mo", "Mo", "Mo", "Mo", "Mo", "Ir", "Ir", "Ir", "Ir", "Ir", "Ir", "Ir", "Ir", "Ir", "Ir", "Ir", "Ir", "Ir", "Ir", "Ir", "Ir", "Mo", "Mo", "Mo", "Mo", "Mo", "Mo", "Mo", "Mo"], "cartesian_positions_angstrom": [[-0.936, 12.764, -14.584], [0.103, 2.726, -14.547], [-2.442, 3.638, -14.527], [-5.428, 9.778, -14.494], [2.085, 6.744, -14.477], [-2.937, 8.732, -14.459], [-3.402, 13.79, -14.454], [-0.446, 7.739, -14.45], [-0.271, 5.203, -13.887], [-3.146, 11.246, -13.791], [-7.71, 8.235, -13.783], [-2.717, 6.185, -13.7], [-5.189, 7.323, -13.676], [-0.699, 10.236, -13.659], [-5.716, 12.318, -13.592], [1.8, 9.164, -13.512], [-3.724, 4.182, -12.252], [-6.708, 10.131, -12.166], [-1.985, 13.195, -12.167], [-1.74, 8.146, -12.063], [0.712, 6.714, -11.906], [-4.139, 9.515, -11.83], [-4.511, 14.404, -11.805], [0.282, 4.203, -11.8], [-4.09, 11.997, -11.687], [-0.565, 0.782, -11.498], [0.359, 9.136, -11.495], [-4.026, 7.076, -11.497], [-1.265, 6.364, -10.248], [-2.412, 9.785, -10.048], [-2.656, 14.265, -10.009], [-5.753, 9.932, -9.878], [2.024, 6.144, -9.824], [1.996, 9.92, -9.698], [-1.916, 4.174, -8.806], [-2.062, 12.016, -8.776], [-5.971, 12.027, -8.522], [-1.962, 7.967, -8.432], [-6.072, 8.002, -8.414], [1.984, 8.006, -8.225], [-4.016, 4.054, -7.332], [-0.006, 4.021, -7.183], [-3.949, 11.994, -7.141], [-4.007, 7.922, -7.065], [-8.001, 8.038, -6.929], [-0.053, 8.068, -6.925], [-0.004, 2.072, -5.651], [-0.013, 5.986, -5.662], [-0.0, 10.141, -5.696], [-4.014, 5.931, -5.695], [-4.002, 9.988, -5.699], [-3.99, 13.982, -5.654], [-6.015, 6.015, -4.253], [-6.015, 10.024, -4.253], [2.005, 6.015, -4.253], [-2.005, 2.005, -4.253], [-2.005, 6.015, -4.253], [-2.005, 10.024, -4.253], [-6.015, 8.019, -2.835], [2.005, 4.01, -2.835], [2.005, 8.019, -2.835], [-2.005, 4.01, -2.835], [-2.005, 8.019, -2.835], [-2.005, 12.029, -2.835], [-4.01, 4.01, -1.418], [-4.01, 8.019, -1.418], [-4.01, 12.029, -1.418], [0.0, 0.0, -1.418], [0.0, 4.01, -1.418], [0.0, 8.019, -1.418], [-4.01, 6.015, 0.0], [-4.01, 10.024, 0.0], [-4.01, 14.034, 0.0], [0.0, 2.005, 0.0], [0.0, 6.015, 0.0], [0.0, 10.024, 0.0], [-2.005, 2.005, 1.418], [-2.005, 6.015, 1.418], [-2.005, 10.024, 1.418], [-6.015, 6.015, 1.418], [-6.015, 10.024, 1.418], [2.005, 6.015, 1.418], [-2.005, 4.01, 2.835], [-2.005, 8.019, 2.835], [-2.005, 12.029, 2.835], [-6.015, 8.019, 2.835], [2.005, 4.01, 2.835], [2.005, 8.019, 2.835], [0.0, 0.0, 4.253], [0.0, 4.01, 4.253], [0.0, 8.019, 4.253], [-4.01, 4.01, 4.253], [-4.01, 8.019, 4.253], [-4.01, 12.029, 4.253], [0.063, 2.011, 5.629], [-0.022, 6.007, 5.681], [-0.017, 10.029, 5.671], [-4.034, 6.022, 5.689], [-4.029, 10.023, 5.678], [-4.005, 14.023, 5.687], [-1.938, 2.037, 6.975], [1.995, 5.958, 7.088], [-2.037, 6.093, 7.115], [-2.043, 10.019, 7.109], [-6.022, 10.047, 7.139], [-2.013, 14.032, 7.148], [1.931, 8.039, 8.34], [-1.941, 4.033, 8.423], [-1.98, 12.008, 8.569], [-6.06, 8.032, 8.579], [-2.071, 8.066, 8.611], [-5.899, 12.014, 8.639], [0.097, 11.265, 9.663], [-4.162, 15.769, 9.794], [0.031, 8.735, 9.803], [0.02, 4.13, 9.918], [-4.106, 8.403, 10.066], [-3.838, 11.51, 10.131], [2.692, 9.294, 11.611], [1.149, 5.911, 11.609], [-4.27, 6.524, 11.877], [-2.759, 13.492, 11.955], [-4.056, 9.952, 12.029], [-3.305, 4.078, 12.048], [3.369, 6.956, 12.112], [-0.841, 3.597, 12.178], [0.611, 8.166, 12.186], [-6.377, 10.727, 12.336], [-1.759, 9.018, 12.348], [2.424, 4.882, 13.695], [-2.588, 6.941, 13.747], [-0.119, 5.874, 13.756], [0.425, 0.913, 13.75], [-0.587, 10.832, 13.764], [-5.086, 7.936, 13.776], [-3.082, 11.904, 13.805], [1.909, 9.902, 13.932], [-3.382, 14.453, 14.535], [-2.265, 4.43, 14.559], [2.136, 7.359, 14.566], [-4.847, 5.37, 14.547], [-5.292, 10.404, 14.638], [-2.901, 9.421, 14.641], [0.168, 3.42, 14.67], [-0.334, 8.339, 14.695], [-3.86, 7.368, 16.152], [-1.823, 11.394, 16.175], [-4.327, 12.41, 16.178], [-6.371, 8.39, 16.184], [1.199, 5.38, 16.158], [-0.832, 1.352, 16.201], [-1.366, 6.377, 16.231], [0.652, 10.406, 16.23], [-3.61, 4.885, 16.989], [-1.598, 8.896, 17.045], [-4.102, 9.893, 17.033], [-2.081, 13.904, 16.948], [1.409, 2.867, 17.037], [3.43, 6.881, 16.996], [-1.092, 3.866, 16.998], [0.903, 7.888, 17.003], [-2.602, 6.879, 18.636], [-0.584, 10.908, 18.648], [-3.089, 11.909, 18.644], [-5.107, 7.88, 18.634], [2.417, 4.876, 18.617], [0.41, 0.864, 18.664], [-0.074, 5.867, 18.635], [1.913, 9.876, 18.648], [-4.841, 5.399, 19.477], [-2.867, 9.393, 19.442], [-5.357, 10.378, 19.468], [-3.334, 14.414, 19.431], [0.126, 3.349, 19.491], [2.133, 7.372, 19.411], [-2.34, 4.355, 19.428], [-0.335, 8.407, 19.496]]}, "structure_relaxed_in_r2scan": {"lattice_angstrom": [[4.01, 8.019, 0.0], [-8.019, 8.019, 0.0], [3.578, 1.699, 35.54]], "species": ["Mo", "Mo", "Mo", "Mo", "Mo", "Mo", "Mo", "Mo", "Ir", "Ir", "Ir", "Ir", "Ir", "Ir", "Ir", "Ir", "As", "Ir", "Ir", "Ir", "Ir", "Ir", "Ir", "As", "As", "As", "As", "As", "Ga", "Ga", "Ga", "Ga", "Ga", "Ga", "As", "As", "As", "As", "As", "As", "Ga", "Ga", "Ga", "Ga", "Ga", "Ga", "As", "As", "As", "As", "As", "As", "Ga", "Ga", "Ga", "Ga", "Ga", "Ga", "As", "As", "As", "As", "As", "As", "Ga", "Ga", "Ga", "Ga", "Ga", "Ga", "As", "As", "As", "As", "As", "As", "Ga", "Ga", "Ga", "Ga", "Ga", "Ga", "As", "As", "As", "As", "As", "As", "Ga", "Ga", "Ga", "Ga", "Ga", "Ga", "As", "As", "As", "As", "As", "As", "Ga", "Ga", "Ga", "Ga", "Ga", "Ga", "As", "As", "As", "As", "As", "As", "Ga", "Ga", "Ga", "Ga", "Ga", "Ga", "As", "As", "As", "As", "Ir", "As", "Ir", "Ir", "Ir", "As", "As", "Ir", "Ir", "Ir", "Ir", "Ir", "Ir", "Ir", "Ir", "Mo", "Mo", "Mo", "Mo", "Mo", "Mo", "Mo", "Mo", "Mo", "Mo", "Mo", "Mo", "Mo", "Mo", "Mo", "Mo", "Ir", "Ir", "Ir", "Ir", "Ir", "Ir", "Ir", "Ir", "Ir", "Ir", "Ir", "Ir", "Ir", "Ir", "Ir", "Ir", "Mo", "Mo", "Mo", "Mo", "Mo", "Mo", "Mo", "Mo"], "cartesian_positions_angstrom": [[-0.895, 12.747, -14.587], [0.111, 2.704, -14.527], [-2.41, 3.6, -14.51], [-5.398, 9.765, -14.527], [2.075, 6.662, -14.5], [-2.931, 8.715, -14.47], [-3.354, 13.773, -14.437], [-0.422, 7.708, -14.432], [-0.22, 5.186, -13.875], [-3.103, 11.248, -13.793], [-7.717, 8.202, -13.814], [-2.696, 6.146, -13.744], [-5.176, 7.292, -13.718], [-0.666, 10.217, -13.708], [-5.673, 12.261, -13.557], [1.803, 9.077, -13.52], [-3.7, 4.132, -12.242], [-6.704, 10.018, -12.144], [-1.903, 13.228, -12.113], [-1.78, 8.134, -12.054], [0.727, 6.749, -11.871], [-4.166, 9.564, -11.814], [-4.529, 14.4, -11.8], [0.396, 4.162, -11.82], [-3.988, 12.036, -11.675], [-0.636, 0.798, -11.502], [0.316, 9.169, -11.511], [-4.033, 7.128, -11.533], [-1.199, 6.388, -10.206], [-2.401, 9.792, -10.048], [-2.71, 14.266, -9.986], [-5.753, 9.993, -9.848], [2.015, 6.144, -9.791], [1.956, 9.903, -9.682], [-1.921, 4.167, -8.796], [-2.048, 12.02, -8.768], [-5.984, 12.049, -8.48], [-1.968, 7.982, -8.42], [-6.081, 8.026, -8.43], [1.975, 7.999, -8.196], [-4.008, 4.058, -7.317], [-0.03, 4.017, -7.163], [-3.942, 11.999, -7.13], [-4.021, 7.928, -7.069], [-8.0, 8.049, -6.926], [-0.065, 8.071, -6.906], [-0.004, 2.073, -5.638], [-0.017, 5.985, -5.653], [-0.001, 10.147, -5.682], [-4.015, 5.941, -5.69], [-4.004, 9.991, -5.696], [-3.99, 13.99, -5.652], [-6.015, 6.015, -4.253], [-6.015, 10.024, -4.253], [2.005, 6.015, -4.253], [-2.005, 2.005, -4.253], [-2.005, 6.015, -4.253], [-2.005, 10.024, -4.253], [-6.015, 8.019, -2.835], [2.005, 4.01, -2.835], [2.005, 8.019, -2.835], [-2.005, 4.01, -2.835], [-2.005, 8.019, -2.835], [-2.005, 12.029, -2.835], [-4.01, 4.01, -1.418], [-4.01, 8.019, -1.418], [-4.01, 12.029, -1.418], [0.0, 0.0, -1.418], [0.0, 4.01, -1.418], [0.0, 8.019, -1.418], [-4.01, 6.015, 0.0], [-4.01, 10.024, 0.0], [-4.01, 14.034, 0.0], [0.0, 2.005, 0.0], [0.0, 6.015, 0.0], [0.0, 10.024, 0.0], [-2.005, 2.005, 1.418], [-2.005, 6.015, 1.418], [-2.005, 10.024, 1.418], [-6.015, 6.015, 1.418], [-6.015, 10.024, 1.418], [2.005, 6.015, 1.418], [-2.005, 4.01, 2.835], [-2.005, 8.019, 2.835], [-2.005, 12.029, 2.835], [-6.015, 8.019, 2.835], [2.005, 4.01, 2.835], [2.005, 8.019, 2.835], [0.0, 0.0, 4.253], [0.0, 4.01, 4.253], [0.0, 8.019, 4.253], [-4.01, 4.01, 4.253], [-4.01, 8.019, 4.253], [-4.01, 12.029, 4.253], [0.061, 2.009, 5.63], [-0.017, 6.01, 5.672], [-0.019, 10.023, 5.664], [-4.023, 6.021, 5.677], [-4.032, 10.02, 5.674], [-3.997, 14.026, 5.685], [-1.944, 2.037, 6.965], [1.996, 5.96, 7.073], [-2.026, 6.095, 7.098], [-2.042, 10.005, 7.095], [-6.025, 10.03, 7.137], [-1.995, 14.011, 7.134], [1.96, 8.043, 8.349], [-1.974, 4.034, 8.4], [-1.993, 11.989, 8.549], [-6.026, 8.006, 8.575], [-2.051, 8.051, 8.605], [-5.905, 12.014, 8.618], [0.079, 11.244, 9.659], [-4.122, 15.671, 9.768], [0.053, 8.727, 9.78], [0.004, 4.101, 9.863], [-4.073, 8.426, 10.066], [-3.868, 11.517, 10.125], [2.759, 9.331, 11.669], [1.117, 5.895, 11.624], [-4.331, 6.554, 11.882], [-2.861, 13.392, 11.895], [-4.101, 9.966, 12.036], [-3.376, 4.144, 12.023], [3.337, 6.932, 12.055], [-0.922, 3.741, 12.143], [0.642, 8.189, 12.179], [-6.46, 10.715, 12.307], [-1.759, 8.921, 12.304], [2.407, 4.902, 13.714], [-2.592, 6.925, 13.76], [-0.138, 5.902, 13.775], [0.397, 0.874, 13.761], [-0.612, 10.819, 13.736], [-5.099, 7.93, 13.797], [-3.115, 11.901, 13.823], [1.907, 9.961, 13.91], [-3.369, 14.454, 14.543], [-2.26, 4.451, 14.598], [2.137, 7.405, 14.54], [-4.838, 5.35, 14.515], [-5.309, 10.416, 14.623], [-2.91, 9.415, 14.6], [0.173, 3.416, 14.621], [-0.336, 8.378, 14.679], [-3.881, 7.377, 16.133], [-1.845, 11.412, 16.173], [-4.336, 12.404, 16.186], [-6.366, 8.414, 16.221], [1.16, 5.394, 16.141], [-0.846, 1.369, 16.179], [-1.341, 6.396, 16.257], [0.642, 10.4, 16.243], [-3.605, 4.895, 16.957], [-1.603, 8.914, 17.007], [-4.107, 9.892, 16.994], [-2.082, 13.911, 16.916], [1.398, 2.88, 16.998], [3.43, 6.896, 16.957], [-1.092, 3.882, 16.98], [0.923, 7.892, 16.987], [-2.605, 6.891, 18.636], [-0.579, 10.938, 18.635], [-3.087, 11.91, 18.626], [-5.107, 7.894, 18.631], [2.425, 4.886, 18.603], [0.405, 0.876, 18.662], [-0.079, 5.882, 18.638], [1.914, 9.889, 18.654], [-4.835, 5.42, 19.437], [-2.872, 9.4, 19.394], [-5.373, 10.39, 19.424], [-3.364, 14.393, 19.386], [0.132, 3.362, 19.455], [2.126, 7.365, 19.386], [-2.355, 4.368, 19.383], [-0.342, 8.426, 19.439]]}}], "notes_on_the_results": {"notes": ["in cells 1 and 4 the two interfaces together are rich in the semiconductor's anions, as the search could choose among a face's endings and add atoms; a real contact with fewer to draw on could have another barrier", "the search could add or remove atoms at the chemical potentials given, as if from a reservoir, and the interface energy includes what that gained; had the two crystals been their only source, with pure elements left over, the same cells would give 1.75 J/m², or less if those elements reacted in turn", "the calculated gap is 0.2 to 0.4 eV narrower than the measured one"]}, "run_times": ["structure search with the learned potential PET-MAD, 6 runs (101 to 177 atoms): 518 to 828 s each on 16 vCPUs (AMD EPYC, Intel Xeon).", "r²SCAN relaxation in our DFT code, 4 runs (101 to 177 atoms): 200 to 922 s each on 16 vCPUs (AMD EPYC).", "r²SCAN single point in our DFT code (158 atoms): 524 s on 60 vCPUs (Intel Xeon).", "r²SCAN single point in our DFT code, 2 runs (171 to 177 atoms): 261 to 321 s each on 60 vCPUs (Intel Xeon).", "r²SCAN single point in our DFT code (101 atoms): 252 s on 16 vCPUs (AMD EPYC)."]}